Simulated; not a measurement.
{"formula": "LuFe2O4", "space_group": "R-3m", "property": "sound speeds, the Debye temperature, and rough estimates of the thermal conductivity", "method": {"name": "Christoffel's equation for sound, starting from the crystal as relaxed in RPBE", "program": "dft", "run_in": "RPBE", "by_quantity": ["Debye temperature, longitudinal speed of sound, transverse speed of sound: RPBE, from the elastic constants"], "in_general": "The elastic constants, from strained cells in the ground state's own method, give the speeds and the Debye temperature. Cahill's model gives the conductivity of a glass, and Slack's formula a rough one for the crystal, with no scattering calculated and the anharmonicity guessed from Poisson's ratio. In our test on 51 measured crystals, with r²SCAN's elastic constants, Slack's was typically off by a factor of 2.6, either way. The ground state's own program gives the stresses. Our own scripts fit the elastic constants to them, and apply the published formulas.", "caveats": ["The ground state's runs didn't search the filling of the open d or f shell, so a state of lower energy, perhaps with a gap, may have been missed."]}, "structure": {"cell": {"a": 3.463, "c": 25.623}, "sites": [["Lu", "3a", 0, 0, 0], ["Fe", "6c", 0, 0, 0.2132], ["O", "6c", 0, 0, 0.1272], ["O", "6c", 0, 0, 0.2917]], "relaxed_in": "RPBE", "starting_structure": "a calculated one from the Materials Project"}, "values": {"longitudinal_sound_speed_of_a_polycrystal_in_km/s": 5.65, "shear_sound_speed_of_a_polycrystal_in_km/s": 2.84, "Debye_mean_of_the_sound_speeds_in_km/s": 3.18, "highest_sound_speed_in_any_direction_in_km/s": 5.84, "lowest_sound_speed_in_any_direction_in_km/s": 2.62, "acoustic_impedance_of_a_polycrystal_in_MRayl": 37.1, "Debye_temperature_from_the_elastic_constants_in_K": 407, "least_lattice_thermal_conductivity_at_300_K_by_Cahill's_model_in_W/(m_K)": 1.01, "lattice_thermal_conductivity_at_300_K_by_Slack's_formula_in_W/(m_K)": null}, "notes_on_the_results": {"notes": ["Sound, from the elastic constants by the DFT code's RPBE: in a polycrystal 5.65 km/s lengthwise and 2.84 in shear, from a bulk modulus of 139 GPa, a shear modulus of 53.1 GPa and a density of 6.57 g/cm³. Its acoustic impedance is 37.1 MRayl.", "The three waves' speeds in km/s are 5.75, 3.06 and 2.78 along a; 5.23, 2.99 and 2.99 along c. Over all directions they range from 2.62 to 5.84.", "Debye temperature: 407 K, from a mean speed of 3.18 km/s, which is over the single crystal's directions and weights the slowest waves most.", "Cahill's model gives 1.01 W/(m K) at 300 K for the conductivity that its lattice would have as a glass, which is roughly the least that it could have.", "In RPBE it is a metal, whose electrons carry and scatter heat, so Slack's estimate is left out."]}, "run_times": {"this_calculation": ["RPBE relaxation in a fixed cell for the elastic constants, 9 runs (14 atoms, 1,008 k-points, spin-polarised): from 78 s (1 step) to 17 min (7 steps) on 16 vCPUs, summing to 60 min."]}}